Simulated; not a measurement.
{"formula": "Ge", "space_group": "Fd-3m", "property": "point defect", "of": {"defect": "Br on Ge's site"}, "method": {"name": "r²SCAN supercell at one k-point, searched from several starting structures in PBEsol, corrected for its size, and set against HSE06's band edges, with the energies from a larger supercell of 256 atoms", "program": "VASP 6.6.1, with our DFT code for the band edges and the permittivity, and pydefect 0.10.1 for the correction", "known_error": "This sort of defect wasn't checked systematically, but donors' levels deeper than 0.1 eV were 0.4 eV from measured ones on average, and anion vacancies' 0.6 eV; formation energies were 0.5 eV off for Schottky and Frenkel pairs, nearly all in halides, and a like calculation of neutral oxygen vacancies was 0.8 eV off; those tests had no larger supercell. This method failed a later check on impurities in Ge, which was that check's only host with a gap under 1 eV. It missed 7 of 21 measured levels, and we allowed at most a fifth. With each missed one put at a band edge, it was off by 24% of the gap on average, and a guess of mid-gap by 23%. That leaves out 9 more, which it hadn't settled or hadn't been run for. None of our checks against measurement used the larger supercell that is used here, or its k-point."}, "notes": ["Br₂ is taken as no richer than at 1000 K and 1 bar, and all else is at 0 K."], "caution": "Some of these results are doubtful; see the notes after them.", "structure": {"origin_choice": 2, "cell": {"a": 5.673}, "sites": [["Ge", "8a", 0.125, 0.125, 0.125]], "relaxed_in": "r²SCAN", "starting_structure": "a measured one from the Crystallography Open Database"}, "values": {"host_band_gap_eV": 0.77, "stable_charges": null, "transition_levels": [{"charges": "+1/0", "above_valence_band_eV": 0.4, "below_conduction_band_eV": 0.37}, {"charges": "0/-1", "above_valence_band_eV": null, "below_conduction_band_eV": null}], "formation_energy_with_fermi_level_at_valence_band_top_eV": {"+3": 3.76, "+2": 3.4, "+1": 3.38, "0": 3.78, "-1": null}, "formation_energy_with_fermi_level_in_mid_gap_eV": 3.76, "growth_for_these_energies": {"favours_the_defect": "most", "chemical_potentials_from_elements_at_0_K_eV": {"Br": -1.08, "Ge": 0.0}, "in_equilibrium_with": ["Br₂ gas at 1000 K and 1 bar", "elemental Ge"]}, "unpaired_electrons": {"+1": 0, "0": 1, "-1": 0}}, "ground_state": {"method": "r²SCAN", "program": "our DFT code", "energy_above_hull_meV_per_atom": 0, "magnetic_order": "none"}, "notes_on_the_results": {"notes": ["Charges from +3 to −3 were calculated, in a supercell of 54 atoms whose images lie 12.0 Å apart. There, at one mean-value k-point, away from Γ, VASP relaxed 28 defect structures with PBEsol, and then, with r²SCAN, the best at each charge that the defect held. A relaxation stops, often at its first step in the second functional, once it is predicted to gain under 4 meV more in the first or 8 meV in the second, and that gain is counted. One that runs out of steps may have up to 50 meV left. The size correction (after Kumagai and Oba) uses a static permittivity of 17.5. Across a direct gap of only 0.37 eV that permittivity may be too large, and so the correction too small.", "Aligned by the mean electrostatic potential, HSE06's valence-band top lies 0.12 eV below r²SCAN's, and its conduction-band bottom 0.24 eV above r²SCAN's, whose gap is 0.41 eV with the supercell's settings. Unless it is said below, a deep level stays put while those edges move, so its depth changes by that edge's shift.", "With r²SCAN, VASP also relaxed the states that come within 1 eV of being stable in a larger supercell, of 256 atoms whose images lie 19.7 Å apart, and corrected them likewise. That changed their energies by −0.13 eV at +3, +0.04 eV at +2, +0.07 eV at +1, +0.10 eV at 0 and +0.50 eV at −1. That cell is body-centred cubic, and its one k-point, the zone's corner P, at (¼, ¼, ¼), keeps the whole symmetry of a tetrahedral site. The first cell's k-point doesn't, and so it splits degenerate levels, and can lower a defect's energy and distort it falsely. So a distortion that is described here may be partly or wholly false. The results include those changes, while the structures and the energy of any state that wasn't run there are the first cell's. Counting from the valence-band top, the first cell alone gave (+1/−1) at 0.23 eV; (−1/−2) at 0.72 eV. Not all of that is settled. A still larger cell might move (0/−1) and the formation energy by up to as much again, either way.", "Not every state passed its checks in the larger supercell: at a charge of −2, a carrier that was held in the first cell didn't stay localised there; at a charge of −3, a carrier that was held in the first cell didn't stay localised there. So that cell gives no settled energy at a charge of −2 or −3. Any figure for those charges is only rough, and takes its change from the nearest states that passed, as +0.50 eV at −2 and +0.50 eV at −3. That leaves the list of stable charges and the levels (0/−1) and (−1/−2) unsettled.", "The structure changes from the first supercell to the larger, by about 1.3 Å at a charge of −1. So the energy at such a charge is that of the new form, while any structure that is described for it is the first cell's, which a larger crystal may not have.", "So near a band edge, and at so high a charge, (−1/−2) may not lie in the gap at all, given the error of the correction for the cell's size. That leaves the list of stable charges and the level (−1/−2) unsettled.", "At a charge of +1, it has 4 Ge at 2.68 to 2.74 Å, where Ge had 4 Ge at 2.46 Å. At a charge of 0, with one unpaired electron and 74% of the atoms' spin on four Ge and one Br, it has 4 Ge at 2.63 to 3.12 Å, where Ge had 4 Ge at 2.46 Å, and lies 1.0 Å off the site. At a charge of −1, it has 2 Ge at 2.49 Å, where Ge had 4 Ge at 2.46 Å (of which 2 Ge are now 3.11 to 3.14 Å away), and lies 1.4 Å off the site. At a charge of −2, with one unpaired electron and 60% of the atoms' spin on two Ge, it has 2 Ge at 2.51 Å, where Ge had 4 Ge at 2.46 Å (of which 2 Ge are now 3.09 Å away), and lies 1.5 Å off the site.", "At a charge of −3 it or the atoms near it can rearrange, but the best such structure that was found seems to miss being stable by 0.25 eV (which isn't settled) where it comes nearest: it has 4 Ge at 2.54 to 3.10 Å, where Ge had 4 Ge at 2.46 Å, and lies 1.5 Å off the site, and one Ge atom has moved 1.1 Å away from the defect's site.", "These energies put the crystal 1 meV per atom above its competing phases of other formulas, which is within the functional's error, so it is taken as level with them, which narrows the chemical potentials' range or fixes them.", "No figures are given for its capture of a hole at a charge of 0, since the atoms' relaxation between the two charges was calculated only in the first supercell, whose k-point can distort them falsely.", "This method gives each carrier all of its band edge's move from r²SCAN to HSE06, or none of it, though a carrier may really take a part. Carriers that several atoms near the defect share, or that spread widely only in the larger supercell, are given none, which may leave the calculated state too low at a charge of +3, +2, −1, −2 and −3. So the energy at a charge of −1, −2 or −3 turns on that, and isn't settled. That leaves the same results unsettled.", "At a charge of −2 the last electron lies on the host, is repelled by the defect, and is bound by less than the conduction-band bottom moves from r²SCAN to HSE06, so that charge isn't counted. Whether a charge more negative than −1 is stable isn't known, since that turns on an energy that this method can't give.", "These numbers aren't settled, and are only for information. The charges that came out stable are +1, 0, −1 and −2. With the Fermi level at the valence-band top, the formation energy came out at 4.28 eV at a charge of −1, 4.99 eV at −2 and 6.01 eV at −3. Counted from the valence-band top, the runs put the level (0/−1) at 0.50 eV and the level (−1/−2) at 0.72 eV.", "At a charge of +3 and +2, where it isn't stable, the last carriers may be the band's own, which only so small a cell holds near the defect. At a charge of −1 the larger supercell changed the energy by far more than is usual, which may come from the first cell's k-point or from a change of structure, so the energies and levels there are less sure. Only the nearest neighbours are listed, so longer bonds may be left out.", "The remaining notes are on the crystal's structure and ground state.", "In r²SCAN, a gap as narrow as this crystal's is often half the real one, or less."]}, "run_times": {"this_property": ["Our DFT code, r²SCAN single point (2 atoms, 6×6×6 k-mesh): 4 s on 4 vCPUs (Intel Xeon).", "Our DFT code, HSE06 single point with band energies (2 atoms, 7×7×7 k-mesh, bands at 3 k-points): 10 s on 16 vCPUs (AMD EPYC).", "Our DFT code, r²SCAN single point with band energies (2 atoms, 7×7×7 k-mesh, bands at 4 k-points): 5 s on 4 vCPUs (Intel Xeon).", "Our DFT code, r²SCAN DFPT Γ-point phonons, permittivity and Born charges with their ground state (2 atoms, 9×9×9 k-mesh, further k-points of its own for the field's response): 20 s on 4 vCPUs (Intel Xeon).", "pydefect, finite-size charge corrections, 39 runs: 2 to 4 s each on 4 vCPUs, summing to 1.8 min.", "Its runs, timed or not, include those on the perfect crystal, and any on an element, but not those behind its hull of competing phases."]}}